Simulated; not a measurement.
{"formula": "Pd14CuAs", "space_group": "Amm2", "property": "electric field gradients and quadrupole couplings", "method": {"name": "r²SCAN", "program": "dft", "known_error": "In our tests on 74 crystals, 83 quadrupole couplings of various elements lay typically 10% from the measured ones, and within 25% four times in five, though small ones can be far off."}, "notes": ["The gradients are for atoms at rest. Vzz is the tensor's principal value of largest size. A coupling is the size of eQVzz/h, for the isotope's tabulated quadrupole moment Q (Stone, IAEA, INDC(NDS)-0833, 2021). A site's number counts its element's sites in the structure's order."], "caution": "Some of these results are doubtful; see the notes after them.", "values": {"sites": {"Pd1": {"Vzz_1e21_V_per_m2": null}, "Pd2": {"Vzz_1e21_V_per_m2": null}, "Pd3": {"Vzz_1e21_V_per_m2": null}, "Pd4": {"Vzz_1e21_V_per_m2": null}, "Pd5": {"Vzz_1e21_V_per_m2": null}, "Pd6": {"Vzz_1e21_V_per_m2": null}, "Pd7": {"Vzz_1e21_V_per_m2": null}, "Cu": {"Vzz_1e21_V_per_m2": 3.16, "asymmetry": 0.09, "Vzz_axis": "along b (towards a neighbouring As)", "isotope": "63Cu", "quadrupole_coupling_size_MHz": 16.8, "highest_NQR_line_MHz": 8.42}, "As": {"Vzz_1e21_V_per_m2": -4.83, "asymmetry": 0.25, "isotope": "75As", "quadrupole_coupling_size_MHz": 36.3, "highest_NQR_line_MHz": 18.4}}}, "structure": {"cell": {"a": 8.952, "b": 5.727, "c": 9.24}, "sites": [["Pd", "2a", 0, 0, 0], ["Pd", "2a", 0, 0, 0.4946], ["Pd", "4c", 0.2436, 0, 0.6803], ["Pd", "4c", 0.248, 0, 0.1899], ["Pd", "4d", 0, 0.2485, 0.7505], ["Pd", "4e", 0.5, 0.2466, 0.6506], ["Pd", "8f", 0.268, 0.2431, 0.9346], ["Cu", "2b", 0.5, 0, 0.3917], ["As", "2b", 0.5, 0, 0.8846]], "relaxed_in": "r²SCAN", "starting_structure": "a calculated one from the Alexandria database"}, "ground_state": {"method": "r²SCAN", "program": "dft", "energy_above_hull_meV_per_atom": 51, "magnetic_order": "none"}, "notes_on_the_results": {"notes": ["In 10²¹ V/m², Vzz comes out as +2.96 (asymmetry 0.83) at Pd1, −2.34 (asymmetry 0.28) at Pd2, −1.48 (asymmetry 0.99) at Pd3, +0.9 (asymmetry 0.62) at Pd4, +2.27 (asymmetry 0.35) at Pd5, +6.28 (asymmetry 0.12) at Pd6 and +4.51 (asymmetry 0.36) at Pd7. That isn't given as a value, since it's what is left of large parts that cancel, on which our codes have disagreed.", "By Löwdin's projections, Cu's d orbitals hold 9.78 electrons, and dxy + dx²−y² − (dxz + dyz)/2 − dz² is +0.03, with z along the axis of Vzz. These counts move charge from anions to cations, so they compare only between sites with like neighbours, and to about 0.03 electron. A positive imbalance makes Vzz more positive, but uneven p orbitals, which aren't counted, often outweigh it.", "At As, a coarser mesh of k-points may change the gradient by up to a quarter, or by 0.04 × 10²¹ V/m² where it is small.", "Where the asymmetry is near 1, Vzz's sign and axis say little."]}, "run_times": {"this_property": ["r²SCAN single point with electric field gradients, 2 runs (16 atoms): 38 s (360 k-points) and 1.7 min (864 k-points) on 16 vCPUs (Intel Xeon).", "r²SCAN single point (16 atoms, 1,008 k-points): 92 s on 16 vCPUs (Intel Xeon).", "Together these used 61 vCPU-minutes."]}}